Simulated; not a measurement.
{"formula": "Ti2Pd9In", "space_group": "P4/mmm", "property": "optical response and colour of a metal", "method": {"name": "r²SCAN", "program": "dft", "known_error": "In our tests on 21 metals, its reflectance near 633 nm missed the measured one by 4 percentage points in the median, but by 19 to 28 in copper, TiN and AuAl₂, and in an earlier test by 38 in VN."}, "notes": ["The spectrum is that of independent particles, without local fields or spin–orbit coupling. The free electrons' damping isn't calculated, but taken as 0.1 eV. The transitions between bands are smeared by 0.1 eV, and their lifetimes, which would smooth peaks and dips, are left out.", "A reflectance is a flat surface's at normal incidence, and the colour is that of its mirror reflection in daylight. They and ε are means over polarisations. The film is free-standing and has that mean ε, and the sunlight is AM1.5G. The sphere is far smaller than the wavelength, and a value for a range is a mean over photon energy. The dip is the lowest clear local minimum from 390 to 750 nm, and its place is only rough.", "The lowest plasmon is taken as the first energy at which ε₁ rises through zero with an ε₂ under 2, or under 5 if that zero is sharp. The strongest peak of energy loss can lie far higher. Over 8 eV ε₁ often grazes zero, so the plasmon can be many eV wide, and another zero could have counted. Its energy hasn't been tested against measurement."], "structure": {"cell": {"a": 3.926, "c": 11.805}, "sites": [["Ti", "2g", 0, 0, 0.3323], ["Pd", "1c", 0.5, 0.5, 0], ["Pd", "2e", 0, 0.5, 0.5], ["Pd", "2h", 0.5, 0.5, 0.3375], ["Pd", "4i", 0, 0.5, 0.1764], ["In", "1a", 0, 0, 0]], "relaxed_in": "r²SCAN", "starting_structure": "a calculated one from the Alexandria database"}, "values": {"unscreened_plasma_energy_of_free_electrons_eV": 2.72, "least_unscreened_plasma_energy_over_polarisations_eV": 2.36, "polarisation_of_plasmon_and_onset": "across c", "lowest_plasmon_eV": 8.96, "interband_onset_eV": null, "reflectance_percent": {"450 nm": 62, "550 nm": 65, "633 nm": 67, "650 nm": 67}, "permittivity_at_633_nm": {"ε1": -4.7, "ε2": 44}, "dip_in_reflectance": {"wavelength_nm": 460, "reflectance_percent": 61}, "interband_ε2": {"0.5 eV": 31, "0.75 eV": 24, "1 eV": 32, "1.25 eV": 40, "1.5 eV": 53, "2 eV": 42, "3 eV": 22, "5 eV": 6.1}, "plasmonic_quality_−ε1/ε2_at_633_nm": 0.11, "colour_CIELAB": {"L*": 85, "a*": 1, "b*": 2, "C*": 3}, "sunlight_absorbed_by_an_opaque_piece_percent": 37, "daylight_through_a_10_nm_film_percent": 12, "width_of_hyperbolic_range_eV": 0.0, "absorption_of_a_small_sphere_in_water_um2_per_um3": {"400 to 700 nm": 9.1, "700 to 1350 nm": 2.2}, "mean_interband_ε2_from_800_to_2500_nm": 35}, "ground_state": {"method": "r²SCAN", "program": "dft", "energy_above_hull_meV_per_atom": 0, "magnetic_order": "none"}, "notes_on_the_results": {"notes": ["The free electrons' plasma energy is 2.72 eV (2.9 across c and 2.4 along c). The plasmon is given for light polarised across c, where the crystal conducts best. That polarisation's ε₁ first rises through zero at 0.43 eV, but with an ε₂ of 46 that is too damped to count as a plasmon. The lowest zero that is sharp, or has little loss, is the plasmon at 8.96 eV.", "Up to 8 eV, the mean ε₂ of the transitions between bands has a local peak of 53 at 1.6 eV. For light polarised across c, the ε₂ of the transitions between bands is already over 1 at 0.3 eV, the lowest energy that is looked at, so no onset is given. A clear window, in which it stays under 1 just above the plasmon, is looked for only where the plasmon lies under 5 eV.", "At 633 nm, by axis, ε is −7.6 + 46i across c and 1.2 + 40i along c. Depending on the polarisation, it reflects 69% across c and 64% along c, a contrast of 5 points.", "The absorption of a small sphere of it in water has no strong, clear peak between 0.5 and 5 eV, but rises to 87 μm² per μm³ by 5 eV. The sphere's plasmon needs ε₁ near −3.5 and a small ε₂.", "From 1.86 eV to 2.01 eV, ε₁ is negative for one polarisation and positive for another, and that is the widest of several such stretches. But to count as hyperbolic it has to be larger in size than ε₂ in both, and no such range is 0.05 eV wide. Within that stretch it comes nearest at 1.89 eV, where ε is −3.1 + 51i across c and 2.3 + 41i along c."]}, "run_times": {"this_property": ["r²SCAN single point with independent-particle optics (12 atoms, 324 k-points, 162-point k-mesh for the optics, 211 bands, k·p interpolation between the k-points): 5.6 min on 4 vCPUs (Intel Xeon)."]}}